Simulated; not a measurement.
{"formula": "Zr2Ti4Zn3N3", "space_group": "C2/c", "property": "magnetic ground state among collinear orders", "method": {"name": "r²SCAN", "program": "dft", "known_error": "On metals with no moment on V to Ni or in an f shell in our tests, it told rightly whether a magnet has a net moment or is an antiferromagnet in 4 of 7, gave moments to 7 of 18 that have no magnetic order, and made weak magnets' moments several times too large. Its competing phases and elements may have used any of our builds. Put on one zero, their energies agreed within 0.13 meV per atom in nine of ten, but about one magnetic run in fifty ended in another state."}, "notes": ["The moments are spins alone, and a site's is that within a sphere whose radius is about 0.4 of its atom's shortest bond.", "A label such as Ti1 counts that element's sites, in the structure's order.", "The polarisation is averaged over about 0.1 eV."], "caution": "Some of these results are doubtful; see the notes after them.", "values": {"magnetic_order": "ferromagnetic", "kind_of_order_is_decided_in_this_method": false, "net_moment_μB_per_formula_unit": 0.81, "magnetisation_T": 0.058, "site_moments_μB": {"Zr": 0.1, "Ti1": 0.04, "Ti2": 0.04}, "spin_polarisation_at_fermi_level_percent": 16, "list_of_orders": [{"order": "parallel spins", "energy_meV_per_magnetic_atom": 0}, {"order": "no moments", "energy_meV_per_magnetic_atom": 16.4}]}, "structure": {"cell": {"a": 9.171, "b": 5.29, "c": 13.723, "beta": 102.97}, "sites": [["Zr", "8f", 0.044, 0.0817, 0.8876], ["Ti", "8f", 0.1094, 0.4097, 0.0792], ["Ti", "8f", 0.2269, 0.4196, 0.4209], ["Zn", "4e", 0, 0.4357, 0.25], ["Zn", "8f", 0.2402, 0.1559, 0.2507], ["N", "4c", 0.25, 0.25, 0], ["N", "8f", 0.0835, 0.2506, 0.5001]], "relaxed_in": "r²SCAN", "starting_structure": "a calculated one from the Open Quantum Materials Database"}, "ground_state": {"method": "r²SCAN", "program": "dft", "energy_above_hull_meV_per_atom": 0}, "notes_on_the_results": {"notes": ["By their coarse meshes of k-points, the list's energies can be several meV off.", "The magnetic order is undecided, since a rougher run with opposed spins, which are slight within the atomic spheres, ended near or below parallel spins and wasn't followed up. The values are for the lowest of the other states. The pairs that N bridges at over 140° are Zr–N–Zr at 4.66 Å (180°). DFT often gives a metal weak moments that the real one lacks, so this one's may not be real.", "No state is clearly lower than this one, of those found from seven collinear starts. The list's distances and energies, per Zr, are from rougher runs with fewer k-points, on the structure relaxed from parallel spins. With the two compared states relaxed and with the full k-points, the best other state lies 15.5 meV per Zr higher. Most of the moment lies outside the spheres of the atoms that count as magnetic, so these energies aren't couplings between those atoms' spins. One rougher run, whose opposed spins are slight within the atomic spheres, ended 1.7 meV per Zr above parallel spins, and isn't counted among the other states. So parallel spins may lead by less or not at all."]}}